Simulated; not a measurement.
{"formula": "MoGa4", "space_group": "Im-3m", "property": "relaxed structure and formation energy", "method": {"name": "r²SCAN", "program": "dft", "known_error": "On alloys and other crystals with few anions or none in our tests, it missed measured formation enthalpies by 0.05 eV per atom and volumes by 1.5% on average. Its competing phases and elements may have used one too. Put on one zero, their energies agreed within 0.13 meV per atom in nine of ten, but about one magnetic run in fifty ended in another state."}, "notes": ["A learned potential took the relaxation's first steps, and DFT finished it. No distortion of lower symmetry was looked for, except any that an order of spins or orbitals brings, so the crystal may be unstable against one.", "The hull is built from a list of measured and predicted phases of these elements, in the same method. Most of those were relaxed by a learned potential and then loosely by DFT, which in a few left the potential's cell as it was.", "In our tests the cohesive energies of 22 transition metals missed by 0.4 eV per atom on average, and a compound carries its elements' errors in proportion.", "The formation energy is relative to bcc Mo and α-Ga."], "caution": "Some of these results are doubtful; see the notes after them.", "values": {"formation_energy_eV_per_atom": -0.175, "energy_above_hull_meV_per_atom": 0, "cohesive_energy_eV_per_atom": 3.57, "band_gap_eV": 0.0, "states_at_fermi_level_per_eV_per_atom": 0.04, "unenhanced_sommerfeld_coefficient_mJ_per_K2_per_mol_of_atoms": 0.1, "density_g_per_cm3": 6.27, "volume_Å3_per_atom": 19.87, "magnetic_order": "none", "dimensions_of_bonding": 3, "is_polar": false, "nearest_neighbours_Å": {"Mo–Ga": 2.53}, "neighbours": {"Mo": "8 Ga at 2.53 Å [cube]", "Ga": "2 Mo at 2.53 Å (180° apart) and 6 Ga at 2.92 Å"}, "lowest_mixture_of_other_formulas": [{"formula": "Mo6Ga31", "space_group": "P-1", "share_of_atoms": 0.779, "formation_energy_eV_per_atom": -0.121, "structure_is_from": "the Materials Project"}, {"formula": "MoGa2", "space_group": "Cmcm", "share_of_atoms": 0.221, "formation_energy_eV_per_atom": -0.184, "structure_is_from": "Alexandria"}], "energy_above_that_mixture_meV_per_atom": -41}, "structure": {"cell": {"a": 5.835}, "sites": [["Mo", "2a", 0, 0, 0], ["Ga", "8c", 0.25, 0.25, 0.25]], "relaxed_in": "r²SCAN", "before_relaxation": {"source": "a calculated one, made by putting other elements into a structure from the Materials Project or the Crystallography Open Database and relaxing it with the learned potential PET-OMat", "space_group": "Im-3m", "cell": {"a": 5.896}, "sites": [["Mo", "2a", 0, 0, 0], ["Ga", "8c", 0.25, 0.25, 0.25]]}}, "notes_on_the_results": {"notes": ["The states at the Fermi level are averaged over about 0.1 eV. Its bands overlap so little that this average may be what gives it most of them, so they and the Sommerfeld coefficient are only rough.", "Learned potentials relaxed some other structures of this formula and put them higher, and DFT didn't calculate them, so one may still be lower. The nearest is in space group Cm, and is estimated to lie about 40 meV per atom higher.", "The relaxed crystal is itself among the listed phases, one built by analogy with a form of CrGa₄.", "No moments survive from a start with parallel spins.", "It has no gap, as the valence and conduction bands overlap, by at least 0.20 eV.", "Its bands, in r²SCAN, touch or overlap only slightly, and that functional can close a real gap."]}, "run_times": {"relaxation_and_ground_state": ["r²SCAN single point, 4 runs (5 atoms): from 4 s (7×7×7 k-mesh, light settings) to 8 s (10×10×10 k-mesh) on 4 vCPUs (AMD EPYC), summing to 25 s.", "r²SCAN relaxation (5 atoms, 8×8×8 k-mesh, 4 steps): 7 s on 4 vCPUs (AMD EPYC).", "r²SCAN single point with band energies, 3 runs (5 atoms, 8×8×8 k-mesh): from 6 s (bands at 9 k-points) to 11 s (bands at 257 k-points) on 4 vCPUs (AMD EPYC), summing to 26 s.", "Together these used 3.9 vCPU-minutes."]}}